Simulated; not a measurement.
{"series": "The Σ13 (510)[001] symmetric tilt boundary in rock salt crystals", "what_changes": "the crystal", "about": "These values are gathered from the members' own records, and the series may have further members that aren't given here. A pair of members is compared in the methods that have both. The methods disagree on it if two put it in opposite orders, each by more than any stated margin, and it's otherwise too close to tell if one is within that margin. Signs are counted likewise. A percentage is null where the mean size is within the margin. Agreement between methods doesn't show that they're right.", "quantities": [{"quantity": "the boundary's energy, in J/m²", "methods_and_checks": [{"for": ["MgO"], "about": "DFT at 0 K in the DFT code, on the lowest form that a search with potentials found, but for any that was set aside. r²SCAN relaxed it, and HSE06 and PBEsol are single points, scaled to their own bulk volumes. The boundary has the crystal's own composition. The parted faces keep the boundary's repeat, with no larger reconstruction, and may keep part of the boundary. A larger repeat or a further search may find a weaker cut. Too few measurements could be compared to pass or fail our energies of oxides' boundaries. The mean error of r²SCAN was 0.83 J/m² for 2 loosely measured polycrystals, MgO and Al₂O₃ (45% of their size). Two or three ordered boundaries stood for each."}, {"for": ["TiN"], "about": "DFT at 0 K in the DFT code, on the lowest form that a search with potentials found, but for any that was set aside. r²SCAN relaxed it, and PBEsol and RPBE are single points, scaled to their own bulk volumes. The boundary has the crystal's own composition. The parted faces keep the boundary's repeat, with no larger reconstruction, and may keep part of the boundary. A larger repeat or a further search may find a weaker cut. Our energies of conducting compounds' boundaries have no lab check, as we found no usable measurement."}], "members": [{"member": "MgO", "r²SCAN": 1.696, "HSE06": 1.587, "PBEsol": 1.601}, {"member": "TiN", "r²SCAN": 2.165, "PBEsol": 2.249, "RPBE": 1.634}], "agreement": {"margin": 0.02, "all methods": {"on_each_member's_sign": {"agree": 2, "disagree": 0}, "on_each_pair's_order": {"agree": 1, "disagree": 0}}, "PBEsol against r²SCAN": {"on_each_member's_sign": {"agree": 2, "disagree": 0}, "on_each_pair's_order": {"agree": 1, "disagree": 0}, "mean_difference": -0.0055, "mean_absolute_difference_as_percent_of_the_mean_size": 4.6, "mean_absolute_difference_in_changes_between_members_as_percent_of_their_mean_size": 38.2}}}, {"quantity": "the work of separation, in J/m²", "methods_and_checks": [{"for": ["MgO"], "about": "DFT at 0 K in the DFT code, on the lowest form that a search with potentials found, but for any that was set aside. r²SCAN relaxed it, and HSE06 and PBEsol are single points, scaled to their own bulk volumes. The boundary has the crystal's own composition. The parted faces keep the boundary's repeat, with no larger reconstruction, and may keep part of the boundary. A larger repeat or a further search may find a weaker cut. Too few measurements could be compared to pass or fail our energies of oxides' boundaries. The mean error of r²SCAN was 0.83 J/m² for 2 loosely measured polycrystals, MgO and Al₂O₃ (45% of their size). Two or three ordered boundaries stood for each."}, {"for": ["TiN"], "about": "DFT at 0 K in the DFT code, on the lowest form that a search with potentials found, but for any that was set aside. r²SCAN relaxed it, and PBEsol and RPBE are single points, scaled to their own bulk volumes. The boundary has the crystal's own composition. The parted faces keep the boundary's repeat, with no larger reconstruction, and may keep part of the boundary. A larger repeat or a further search may find a weaker cut. Our energies of conducting compounds' boundaries have no lab check, as we found no usable measurement."}], "members": [{"member": "MgO", "r²SCAN": 1.1, "HSE06": 0.97, "PBEsol": 1.01}, {"member": "TiN", "r²SCAN": 1.44, "PBEsol": 1.43, "RPBE": 0.94}], "agreement": {"margin": 0.04, "all methods": {"on_each_member's_sign": {"agree": 2, "disagree": 0}, "on_each_pair's_order": {"agree": 1, "disagree": 0}}, "PBEsol against r²SCAN": {"on_each_member's_sign": {"agree": 2, "disagree": 0}, "on_each_pair's_order": {"agree": 1, "disagree": 0}, "mean_difference": -0.05, "mean_absolute_difference_as_percent_of_the_mean_size": 3.9, "mean_absolute_difference_in_changes_between_members_as_percent_of_their_mean_size": 23.5}}}, {"quantity": "the excess volume, in Å³/Å²", "methods_and_checks": [{"for": ["MgO"], "about": "DFT at 0 K in the DFT code, on the lowest form that a search with potentials found, but for any that was set aside. r²SCAN relaxed it, and HSE06 and PBEsol are single points, scaled to their own bulk volumes. The boundary has the crystal's own composition. The parted faces keep the boundary's repeat, with no larger reconstruction, and may keep part of the boundary. A larger repeat or a further search may find a weaker cut. Too few measurements could be compared to pass or fail our energies of oxides' boundaries. The mean error of r²SCAN was 0.83 J/m² for 2 loosely measured polycrystals, MgO and Al₂O₃ (45% of their size). Two or three ordered boundaries stood for each."}, {"for": ["TiN"], "about": "DFT at 0 K in the DFT code, on the lowest form that a search with potentials found, but for any that was set aside. r²SCAN relaxed it, and PBEsol and RPBE are single points, scaled to their own bulk volumes. The boundary has the crystal's own composition. The parted faces keep the boundary's repeat, with no larger reconstruction, and may keep part of the boundary. A larger repeat or a further search may find a weaker cut. Our energies of conducting compounds' boundaries have no lab check, as we found no usable measurement."}], "members": [{"member": "MgO", "r²SCAN": 1.26}, {"member": "TiN", "r²SCAN": 1.24}]}]}